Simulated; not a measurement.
{"title": "First ligand exchange, on chlorinated α-Al₂O₃(0001), with 5.1 terminal Cl and 5.1 bridging OH per nm²: Hf(NEtMe)₄ binds at O–H and loses NEtMe as HNEtMe", "sort": "first ligand exchange", "process": "Steps of this sort occur in a precursor's half-cycle of atomic layer deposition. These molecules and this surface are one of many combinations that were calculated for comparison, and need not be a working process.", "equation": "O–H* + Hf(NEtMe)₄ → O–Hf(NEtMe)₃* + HNEtMe", "notation": "A star marks what is bound to the surface. NEtMe is ethylmethylamido.", "surface": "chlorinated α-Al₂O₃(0001), with 5.1 terminal Cl and 5.1 bridging OH per nm²", "molecules": ["Hf(NEtMe)₄, tetrakis(ethylmethylamido)hafnium (TEMAH)", "HNEtMe, ethylmethylamine"], "series": [{"series": "on several surfaces: Hf(NEtMe)₄ binds at X–H and loses NEtMe as HNEtMe", "what_changes": "the surface", "here": "chlorinated α-Al₂O₃(0001), with 5.1 terminal Cl and 5.1 bridging OH per nm²"}, {"series": "on chlorinated α-Al₂O₃(0001), with 5.1 terminal Cl and 5.1 bridging OH per nm²: HfL₄ binds at O–H and loses L as HL", "what_changes": "the ligand L", "here": "NEtMe"}], "method": {"slab": "The slab was cut from the bulk crystal, with 4 Al–O₃–Al layers, of which the lowest is held. One HCl was split at each outer Al. Its back has the same ending, which is held too. The cell has r²SCAN+rVV10's own lattice constants. For this record DFT relaxed all but the 49 held atoms of the slab's 168 (Al₅₆H₁₄O₈₄Cl₁₄), in a periodic cell of 12.58 by 12.58 Å at 120° (1.37 nm²) that is 32.5 Å high.", "dft": "Plane-wave PAW DFT in our DFT code, with a cutoff of 540 eV (around which the plane waves fade out), the Γ point alone, Gaussian smearing of 0.01 eV and a dipole correction. Each gas is one molecule in a box, at the same cutoff. Structures were converged on r²SCAN+rVV10's own forces, to 0.03 eV/Å unless a doubt says otherwise, by our optimiser, in which a learned potential only chooses the next point. Each energy is then a single point with a search for lower electronic states, magnetic ones included. The values in HSE06-D3(BJ), rev-vdW-DF2, RPBE and ωB97M-V are such single points on r²SCAN+rVV10's structures, and not those methods' own minima or saddles. RPBE has no dispersion term, so can put a state that dispersion binds, as it does a large adsorbed molecule, far too high.", "search": "Paths were searched with the potential PET-MAD (PET-MAD-S 1.6, learned from r²SCAN without spin), with D3(BJ) added. From 12 choices of reacting atoms it relaxed 224 poses with the bonds half made, tried to climb from 44 of them to saddles, and drove the bonds from 20 other starts, and found 23 paths, repeats included. The choices were of these sorts: at an OH bonded to three Al, with that group's own hydrogen; at an O atom bonded to three Al, with the proton of a neighbour, an OH bonded to three Al; at an OH bonded to three Al, with that group's own hydrogen, from a start that also touches an O atom bonded to three Al. A second learned potential made 128 further searches for saddles and relaxed 200 poses of the adsorbed gas. 2 of the lowest paths were then tried in DFT. The record gives one that runs downhill from the gas if there is one, and otherwise the lowest, preferring those without side reactions. Each saddle has a negative curvature in DFT, and was followed down on both sides. A lower path, or another reaction altogether, may exist. Any barrier between the gas and the path's start wasn't searched for in DFT.", "zero_point_terms": "They are harmonic, from the vibrations of 22 atoms at and around the reacting bonds, with all the others held. Each is for r²SCAN+rVV10's own states, and needn't suit a method whose value is between others. None is given for a value whose free molecule isn't wholly among those atoms.", "warnings": "The optimiser's points go through the program's interface for dynamics, which can warn of a trajectory's energy whenever the search jumps to an unrelated structure. A real change of electronic state at a given structure shows against its single point, and is then listed as a doubt."}, "known_errors": ["This sort of step missed our check against measurements. Against 4 measured apparent activation energies, of silanes with silica's OH and of water with Al–CH₃, with zero-point terms added, r²SCAN+rVV10 was off by 0.27 eV on average (31% of their mean size), and too low in 2. On the same structures the error was 0.26 eV (30%) in HSE06-D3(BJ), 0.28 eV (33%) in rev-vdW-DF2, 0.48 eV (56%) in RPBE. Of 5 differences over 0.3 eV between those cases, r²SCAN+rVV10 had the right sign in 3, and was off by 0.45 eV (55%) on average. One reference was measured in supercritical CO₂, and one is our slope through two measured rates. No barrier of a metal precursor, or on a nitride, was checked. As a rough test of energies, one molecule's ligand exchanges in r²SCAN+rVV10 released this share of a whole cycle's measured heat, which includes the film's condensation: 72% for Al₂O₃.", "In 97 random steps of this kind, searched with one potential, a second search with twice the tries found a path more than 0.1 eV lower, or one with no barrier, in 16, where barriers averaged 0.9 eV. Three slower ones hadn't ended, and neither search can find a mechanism that wasn't among its routes.", "On our structures, mostly of non-metals, VASP's single points repeated 133 of r²SCAN+rVV10's barriers to 0.008 eV on average (1% of their mean size), and 159 reaction energies to 0.012 eV (1%). A finer k-mesh moved such values by under 0.01 eV on average (under 1%), and by 0.17 eV at most.", "Energies are electronic ones, extrapolated to no smearing, with no zero-point, thermal or entropy terms and no spin–orbit coupling. They hold for this slab and coverage, and the slab's size wasn't varied for this case."], "doubts": ["Some of these results are doubtful; see the notes after them."], "reacting_bonds": {"site_and_mechanism": "at an O atom bonded to three Al, with the proton of a neighbour, an OH bonded to three Al", "bonds_to_form": ["H158–N172", "Hf169–O137"], "bonds_to_break": ["O141–H158"], "bonds_free_to_break_or_stay": ["Hf169–N172"]}, "outcome": "Two saddles were found on the path. The path's largest rise is from intermediate 1 to the products apart.", "values": [{"quantity": "barrier", "definition": "The energy of saddle 2 less that of intermediate 1. It's the path's largest rise from a minimum to a later saddle. In RPBE, another of the path's saddles or minima gives a larger value, which is the one given.", "eV": {"r²SCAN+rVV10": 2.01, "HSE06-D3(BJ)": 2.04, "rev-vdW-DF2": 1.91, "RPBE": 3.03, "ωB97M-V": 1.9}, "agreement": "The slab's 4 methods with dispersion span 0.14 eV, or 7% of r²SCAN+rVV10's value.", "zero_point_term_to_add_eV": {"r²SCAN+rVV10": -0.06}}, {"quantity": "saddle's energy from the gas", "definition": "The energy of saddle 1 less that of the reactants apart. It's negative where the saddle lies below the gas's level.", "eV": {"r²SCAN+rVV10": 0.57, "HSE06-D3(BJ)": 0.54, "rev-vdW-DF2": 0.77, "RPBE": 3.43, "ωB97M-V": 0.44}, "agreement": "The slab's 4 methods with dispersion agree on the sign, and span 0.33 eV, or 58% of r²SCAN+rVV10's value. RPBE, without dispersion, has the same sign as r²SCAN+rVV10."}, {"quantity": "reverse barrier", "definition": "The energy of saddle 1 less that of intermediate 1. It's the largest such rise on the way back from the path's end.", "eV": {"r²SCAN+rVV10": 2.94, "HSE06-D3(BJ)": 2.95, "rev-vdW-DF2": 2.98, "RPBE": 4.6, "ωB97M-V": 2.9}, "agreement": "The slab's 4 methods with dispersion span 0.08 eV, or 3% of r²SCAN+rVV10's value.", "zero_point_term_to_add_eV": {"r²SCAN+rVV10": -0.15}}, {"quantity": "largest rise", "definition": "Each method's own largest rise from one state to a later one, between the reactants and the products, among the states that it calculated. In r²SCAN+rVV10 it's from intermediate 1 to the products apart.", "eV": {"r²SCAN+rVV10": 2.6, "HSE06-D3(BJ)": 2.55, "rev-vdW-DF2": 2.36, "RPBE": 3.43, "ωB97M-V": 2.62}, "agreement": "The slab's 4 methods with dispersion span 0.26 eV, or 10% of r²SCAN+rVV10's value."}, {"quantity": "adsorption energy", "definition": "The energy of the adsorbed complex less that of the reactants apart. It's negative where the gas binds, before it reacts. Only places near the reacting sites were searched.", "eV": {"r²SCAN+rVV10": -0.58, "HSE06-D3(BJ)": -0.7, "rev-vdW-DF2": -0.51, "RPBE": 0.41, "ωB97M-V": -0.66}, "agreement": "The slab's 4 methods with dispersion agree on the sign, and span 0.19 eV, or 33% of r²SCAN+rVV10's value. RPBE, without dispersion, has the opposite sign to r²SCAN+rVV10."}, {"quantity": "reaction energy", "definition": "The energy of the products apart less that of the reactants apart. It's negative where the step releases energy. The surface after was relaxed from this path's end, and may not be in its lowest form.", "eV": {"r²SCAN+rVV10": 0.24, "HSE06-D3(BJ)": 0.14, "rev-vdW-DF2": 0.16, "RPBE": 0.75, "ωB97M-V": 0.16}, "agreement": "The slab's 4 methods with dispersion agree on the sign, and span 0.10 eV, or 42% of r²SCAN+rVV10's value. RPBE, without dispersion, has the same sign as r²SCAN+rVV10."}, {"quantity": "reaction energy to the lowest product found", "definition": "The same equation's energy, to the lowest product of a separate search over sites and conformers, which a learned potential proposed and DFT relaxed. No path to that product was calculated. This case's series take this value. Its route or site, before it relaxed: at an OH bonded to three Al, with that group's own hydrogen. In it O145 is bonded to Al152, Al120, Al116 and Hf169; Hf169 is bonded to N196, N172, N208, Cl164, Cl166 and O145. The surface has also rebuilt (Al153–Cl166 formed, and Al148–Cl166 and Al152–Cl164 parted), which the value includes. It's the lower of the two in r²SCAN+rVV10, but in RPBE the product of the plain reaction energy lies lower.", "eV": {"r²SCAN+rVV10": -1.17, "HSE06-D3(BJ)": -1.35, "rev-vdW-DF2": -0.84, "RPBE": 2.33, "ωB97M-V": -1.68}, "agreement": "The slab's 4 methods with dispersion agree on the sign, and span 0.84 eV, or 72% of r²SCAN+rVV10's value. RPBE, without dispersion, has the opposite sign to r²SCAN+rVV10."}, {"quantity": "reaction energy before anything leaves", "definition": "The energy of the path's end less that of the reactants apart.", "eV": {"r²SCAN+rVV10": -0.43, "HSE06-D3(BJ)": -0.42, "rev-vdW-DF2": -0.37, "RPBE": 1.64, "ωB97M-V": -0.65}, "agreement": "The slab's 4 methods with dispersion agree on the sign, and span 0.28 eV, or 65% of r²SCAN+rVV10's value. RPBE, without dispersion, has the opposite sign to r²SCAN+rVV10."}, {"quantity": "desorption energy of what leaves", "definition": "The energy of the products apart less that of the path's end. It includes the surface's relaxation afterwards, and no barrier to it was searched for.", "eV": {"r²SCAN+rVV10": 0.67, "HSE06-D3(BJ)": 0.56, "rev-vdW-DF2": 0.53, "RPBE": -0.89, "ωB97M-V": 0.82}, "agreement": "The slab's 4 methods with dispersion agree on the sign, and span 0.29 eV, or 43% of r²SCAN+rVV10's value. RPBE, without dispersion, has the opposite sign to r²SCAN+rVV10."}], "rate_constants": {"about": "log₁₀ of rates in s⁻¹ over one saddle at one site, by harmonic transition-state theory. Each takes its method's energies, and r²SCAN+rVV10's quantum vibrations of the atoms that the zero-point terms cover, with those under 50 cm⁻¹ raised to that. The spread is that of the methods with dispersion. It isn't the whole error, since tunnelling, other paths, anharmonic motion and the other atoms' entropy are left out. None is given where a barrier is too low for the theory, or from a molecule that the method binds by under 3kT. They haven't been checked against measurements, and aren't rates of growth or etching.", "tables": [{"of": "From intermediate 1 over saddle 2. In RPBE another saddle or minimum gives a larger rise, so there the step is probably slower. Another stretch of the step rises by more than this barrier, so the whole step can be slower.", "rates": [{"celsius": 100, "log10_per_second": {"r²SCAN+rVV10": -13.4, "HSE06-D3(BJ)": -13.8, "rev-vdW-DF2": -12.0, "RPBE": -24.7, "ωB97M-V": -11.9}, "spread_in_decades": 1.9}, {"celsius": 200, "log10_per_second": {"r²SCAN+rVV10": -7.7, "HSE06-D3(BJ)": -8.1, "rev-vdW-DF2": -6.7, "RPBE": -16.6, "ωB97M-V": -6.6}, "spread_in_decades": 1.5}, {"celsius": 300, "log10_per_second": {"r²SCAN+rVV10": -4.0, "HSE06-D3(BJ)": -4.3, "rev-vdW-DF2": -3.1, "RPBE": -11.4, "ωB97M-V": -3.1}, "spread_in_decades": 1.2}, {"celsius": 400, "log10_per_second": {"r²SCAN+rVV10": -1.4, "HSE06-D3(BJ)": -1.7, "rev-vdW-DF2": -0.7, "RPBE": -7.7, "ωB97M-V": -0.6}, "spread_in_decades": 1.1}]}, {"of": "Backwards from intermediate 1 over saddle 1. The molecule can desorb instead, so this doesn't rank gases by how readily they react.", "rates": [{"celsius": 100, "log10_per_second": {"r²SCAN+rVV10": -25.0, "HSE06-D3(BJ)": -25.2, "rev-vdW-DF2": -25.6, "RPBE": -47.5, "ωB97M-V": -24.5}, "spread_in_decades": 1.1}, {"celsius": 200, "log10_per_second": {"r²SCAN+rVV10": -17.0, "HSE06-D3(BJ)": -17.1, "rev-vdW-DF2": -17.5, "RPBE": -34.7, "ωB97M-V": -16.6}, "spread_in_decades": 0.9}, {"celsius": 300, "log10_per_second": {"r²SCAN+rVV10": -11.8, "HSE06-D3(BJ)": -11.9, "rev-vdW-DF2": -12.2, "RPBE": -26.4, "ωB97M-V": -11.5}, "spread_in_decades": 0.7}, {"celsius": 400, "log10_per_second": {"r²SCAN+rVV10": -8.1, "HSE06-D3(BJ)": -8.2, "rev-vdW-DF2": -8.4, "RPBE": -20.6, "ωB97M-V": -7.9}, "spread_in_decades": 0.5}]}]}, "notes": ["Where two minima follow each other on the path, the saddle between them wasn't located. They can differ in conformation or in bonding."], "states": {"about": "All of these are r²SCAN+rVV10's, unless a key names another method. An atom's number is its place in the cell, and a bonded neighbour is any atom within about 1.3 times the sum of the covalent radii, which at a saddle can be a mere contact. Energies count from the surface before the step, with any arriving gas far away. An imaginary wavenumber is from DFT's curvature along a direction that the optimiser's model gave, so its size is a lower limit. Stiff vibrations are the harmonic ones above 1300 cm⁻¹, of the atoms around the reacting bonds alone. A slab's gap and edges are those of the whole thin slab at its k-points, surface states and underside included, so they aren't the material's own. Where a molecule has no bound empty level, its LUMO is a state of its box. The dipole is the whole cell's, and is positive where its positive end is on top.", "in_order": [{"state": "the surface before the step", "is": "a minimum", "lengths_Å": {"O141–H158": 0.97}, "stiff_vibrations_per_cm": [3627, 3630], "bonded_neighbours_Å": {"O137": "Al154 1.74, Al121 1.78, Al115 1.88", "O141": "H158 0.97, Al151 1.84, Al122 1.93, Al115 2.12", "H158": "O141 0.97"}, "bader_charges_e": {"O137": -1.72, "O141": -1.52, "H158": 0.62}, "gap_eV": {"r²SCAN+rVV10": 5.95, "HSE06-D3(BJ)": 6.88}, "band_edges_from_the_vacuum_eV": {"r²SCAN+rVV10": {"highest_filled": -8.77, "lowest_empty": -2.81}, "HSE06-D3(BJ)": {"highest_filled": -9.45, "lowest_empty": -2.58}}, "dipole_e_Å": -0.01}, {"state": "the arriving gas", "is": "a molecule of HfC₁₂H₃₂N₄", "lengths_Å": {"Hf169–N172": 2.04}, "bonded_neighbours_Å": {"Hf169": "N184 2.03, N172 2.04, N208 2.05, N196 2.05", "N172": "C173 1.45, C171 1.45, Hf169 2.04"}, "bader_charges_e": {"Hf169": 2.41, "N172": -1.27}, "homo_lumo_gap_eV": {"r²SCAN+rVV10": 4.32, "HSE06-D3(BJ)": 4.78}}, {"state": "the adsorbed complex", "is": "a minimum off the path, the lowest that was found with the gas whole, which may lie at another site", "energy_eV": -0.58, "lengths_Å": {"Hf169–N172": 2.05, "Hf169–Cl164": 3.95, "H214–Cl162": 2.8}, "bonded_neighbours_Å": {"Cl162": "Al149 2.09", "Cl164": "Al152 2.09", "Hf169": "N184 2.02, N208 2.03, N172 2.05, N196 2.05", "N172": "C173 1.45, C171 1.45, Hf169 2.05", "H214": "C207 1.10"}, "bader_charges_e": {"Cl162": -0.82, "Cl164": -0.82, "Hf169": 2.4, "N172": -1.27, "H214": -0.03, "sum over the atoms from the gas": 0.01}, "gap_eV": {"r²SCAN+rVV10": 1.74, "HSE06-D3(BJ)": 2.6}, "dipole_e_Å": -0.02}, {"state": "the path's start", "is": "a minimum", "energy_eV": -0.23, "lengths_Å": {"H158–N172": 4.93, "Hf169–O137": 7.54, "O141–H158": 0.97, "Hf169–N172": 2.04}, "other_bonds_since_the_reactants": "O137–H161 formed, and O143–H161 parted"}, {"state": "saddle 1", "is": "a saddle", "energy_eV": 0.57, "lengths_Å": {"H158–N172": 1.72, "Hf169–O137": 4.96, "O141–H158": 1.06, "Hf169–N172": 2.3}, "angles_deg": {"O141–H158–N172": 164, "Hf169–N172–H158": 159, "N172–Hf169–O137": 38}, "imaginary_wavenumber_per_cm": 115, "bonded_neighbours_Å": {"O137": "H161 0.98, Al154 1.84, Al121 1.98, Al115 2.22", "O141": "H158 1.06, Al151 1.84, Al122 2.00, Al115 2.18", "H158": "O141 1.06", "Hf169": "N196 2.00, N184 2.02, N208 2.04, N172 2.30, C173 2.65, C197 2.73", "N172": "C173 1.48, C171 1.49, Hf169 2.30"}, "bader_charges_e": {"O137": -1.51, "O141": -1.57, "H158": 0.59, "Hf169": 2.38, "N172": -1.23}, "gap_eV": {"r²SCAN+rVV10": 3.49, "HSE06-D3(BJ)": 4.33}, "dipole_e_Å": 0.94, "other_bonds_since_the_reactants": "O137–H161 formed, and O143–H161 parted"}, {"state": "intermediate 1", "is": "a minimum", "energy_eV": -2.36, "lengths_Å": {"H158–N172": 1.03, "Hf169–O137": 6.98, "O141–H158": 4.37, "Hf169–N172": 2.26}, "bonded_neighbours_Å": {"O137": "H161 0.97, Al154 1.81, Al121 1.93, Al115 2.13", "O141": "Al151 1.74, Al122 1.83, Al115 1.90", "H158": "N172 1.03", "Hf169": "N184 1.99, N196 2.00, N208 2.02, N172 2.26, C197 2.77, C209 2.86", "N172": "H158 1.03, C173 1.49, C171 1.50, Hf169 2.26"}, "bader_charges_e": {"O137": -1.52, "O141": -1.72, "H158": 0.41, "Hf169": 2.37, "N172": -1.16}, "gap_eV": {"r²SCAN+rVV10": 4.42, "HSE06-D3(BJ)": 5.07}, "dipole_e_Å": 2.29, "other_bonds_since_the_reactants": "O137–H161 formed, and O143–H161 parted"}, {"state": "intermediate 2", "is": "a minimum", "energy_eV": -2.14, "lengths_Å": {"H158–N172": 1.02, "Hf169–O137": 5.48, "O141–H158": 5.07, "Hf169–N172": 2.42}, "other_bonds_since_the_reactants": "O137–H161 and Cl163–Hf169 formed, and O143–H161 parted"}, {"state": "saddle 2", "is": "a saddle", "energy_eV": -0.35, "lengths_Å": {"H158–N172": 1.02, "Hf169–O137": 2.86, "O141–H158": 4.78, "Hf169–N172": 2.42}, "angles_deg": {"O141–H158–N172": 139, "Hf169–N172–H158": 107, "N172–Hf169–O137": 78}, "imaginary_wavenumber_per_cm": 97, "bonded_neighbours_Å": {"O137": "H161 0.96, Al154 1.74", "O141": "Al151 1.75, Al122 1.83, Al115 1.84", "H158": "N172 1.02", "Hf169": "N184 2.01, N196 2.02, N208 2.02, N172 2.42", "N172": "H158 1.02, C173 1.48, C171 1.50, Hf169 2.42"}, "bader_charges_e": {"O137": -1.46, "O141": -1.72, "H158": 0.38, "Hf169": 2.4, "N172": -1.13}, "gap_eV": {"r²SCAN+rVV10": 2.52, "HSE06-D3(BJ)": 3.44}, "dipole_e_Å": 1.2, "other_bonds_since_the_reactants": "O137–H161 formed, and Al115–O137, Al121–O137 and O143–H161 parted"}, {"state": "the path's end", "is": "a minimum", "energy_eV": -0.43, "lengths_Å": {"H158–N172": 1.02, "Hf169–O137": 2.49, "O141–H158": 4.76, "Hf169–N172": 2.43}, "bonded_neighbours_Å": {"O137": "H161 0.97, Al154 1.76, Hf169 2.49", "O141": "Al151 1.74, Al122 1.83, Al115 1.83", "H158": "N172 1.02", "Hf169": "N184 2.02, N196 2.02, N208 2.04, N172 2.43, O137 2.49, Cl163 3.14", "N172": "H158 1.02, C173 1.47, C171 1.49, Hf169 2.43"}, "bader_charges_e": {"O137": -1.46, "O141": -1.72, "H158": 0.38, "Hf169": 2.43, "N172": -1.13}, "gap_eV": {"r²SCAN+rVV10": 2.14, "HSE06-D3(BJ)": 3.1}, "dipole_e_Å": 1.02, "other_bonds_since_the_reactants": "O137–H161 and Cl163–Hf169 formed, and Al115–O137, Al121–O137 and O143–H161 parted"}, {"state": "the surface after the step", "is": "a minimum", "lengths_Å": {"Hf169–O137": 2.29}, "stiff_vibrations_per_cm": [3674], "bonded_neighbours_Å": {"O137": "H161 0.97, Al154 1.78, Hf169 2.29", "O141": "Al151 1.74, Al122 1.83, Al115 1.84", "Hf169": "N196 1.98, N184 2.01, N208 2.01, O137 2.29, C197 2.76, Cl163 2.98"}, "bader_charges_e": {"O137": -1.46, "O141": -1.72, "Hf169": 2.39}, "gap_eV": {"r²SCAN+rVV10": 1.91, "HSE06-D3(BJ)": 2.86}, "band_edges_from_the_vacuum_eV": {"r²SCAN+rVV10": {"highest_filled": -4.93, "lowest_empty": -3.02}, "HSE06-D3(BJ)": {"highest_filled": -5.54, "lowest_empty": -2.68}}, "dipole_e_Å": 0.79, "other_bonds_since_the_reactants": "O137–H161 and Cl163–Hf169 formed, and Al115–O137, Al121–O137 and O143–H161 parted"}, {"state": "the leaving gas", "is": "a molecule of C₃H₉N", "lengths_Å": {"H158–N172": 1.01}, "bonded_neighbours_Å": {"H158": "N172 1.01", "N172": "H158 1.01, C173 1.45, C171 1.45"}, "bader_charges_e": {"H158": 0.33, "N172": -1.03}, "homo_lumo_gap_eV": {"r²SCAN+rVV10": 5.15, "HSE06-D3(BJ)": 5.6}}]}, "structures": {"about": "Positions in Å of the reacting groups and the atoms that hold them, with the vacuum along +z. The slab is periodic in its plane, so two bonded atoms may be printed a cell apart. The minima and saddles are r²SCAN+rVV10's.", "the path's start": "Al115 7.17 -1.12 13.93; Al121 8.15 1.58 14.34; Al122 9.05 -3.22 14.31; O137 6.99 0.47 15.40; O141 8.66 -1.61 15.32; Al151 10.04 -0.49 15.86; Al154 5.42 1.20 16.02; H158 8.24 -1.87 16.16; H161 7.44 0.22 16.22; Cl163 5.43 0.99 18.09; Hf169 9.65 -0.35 22.41; C170 8.46 -4.01 21.12; C171 9.12 -2.77 20.51; N172 8.65 -1.51 21.06; C173 7.32 -1.15 20.61; H174 8.66 -4.06 22.19; H175 7.38 -3.99 20.98; H176 8.84 -4.92 20.65; H177 8.96 -2.78 19.42; H178 10.20 -2.84 20.65; H179 7.04 -0.17 21.02; H180 7.27 -1.08 19.52; H181 6.55 -1.87 20.92; C182 13.54 0.22 20.76; C183 12.69 0.44 22.01; N184 11.67 -0.57 22.21; C185 12.19 -1.89 22.48; H186 12.90 0.18 19.87; H187 14.11 -0.71 20.81; H188 14.25 1.04 20.63; H189 13.35 0.47 22.89; H190 12.20 1.42 21.95; H191 12.66 -2.36 21.60; H192 11.39 -2.57 22.81; H193 12.95 -1.87 23.28; C194 7.70 2.21 24.02; C195 8.25 2.60 22.67; N196 9.08 1.58 22.08; C197 9.56 1.95 20.77; H198 8.50 2.01 24.73; H199 7.09 1.30 23.96; H200 7.07 3.00 24.43; H201 7.41 2.83 21.98; H202 8.82 3.54 22.76; H203 10.20 1.16 20.34; H204 10.17 2.87 20.79; H205 8.74 2.12 20.05; C206 10.93 0.10 25.44; C207 9.62 -0.67 25.55; N208 9.01 -0.94 24.26; C209 7.76 -1.65 24.44; H210 11.31 0.34 26.44; H211 10.79 1.04 24.91; H212 11.69 -0.48 24.91; H213 8.91 -0.09 26.17; H214 9.80 -1.61 26.09; H215 7.06 -1.08 25.06; H216 7.91 -2.63 24.93; H217 7.28 -1.84 23.47", "saddle 1": "Al115 7.17 -1.12 14.01; Al121 8.13 1.58 14.36; Al122 9.05 -3.18 14.40; O137 6.93 0.50 15.50; O141 8.70 -1.56 15.50; Al151 10.11 -0.44 15.88; Al154 5.34 1.25 16.03; H158 8.31 -1.56 16.49; H161 7.40 0.16 16.29; Cl163 4.80 1.39 18.04; Hf169 8.20 -0.29 20.23; C170 8.69 -3.34 19.69; C171 8.83 -2.63 18.35; N172 8.10 -1.33 18.18; C173 6.64 -1.41 18.40; H174 9.16 -2.80 20.52; H175 7.65 -3.51 19.97; H176 9.17 -4.31 19.63; H177 8.56 -3.35 17.57; H178 9.89 -2.41 18.19; H179 6.28 -0.45 18.79; H180 6.06 -1.55 17.48; H181 6.33 -2.20 19.07; C182 11.35 2.26 20.85; C183 10.37 1.37 21.61; N184 10.04 0.11 20.94; C185 11.19 -0.77 20.87; H186 10.98 2.49 19.85; H187 12.33 1.79 20.73; H188 11.50 3.20 21.38; H189 10.79 1.14 22.61; H190 9.44 1.92 21.78; H191 12.01 -0.34 20.29; H192 10.94 -1.72 20.39; H193 11.58 -1.00 21.88; C194 5.69 1.72 22.13; C195 6.50 2.40 21.05; N196 7.32 1.50 20.26; C197 8.01 2.24 19.22; H198 6.32 1.10 22.77; H199 4.92 1.08 21.70; H200 5.19 2.47 22.75; H201 5.83 2.95 20.38; H202 7.16 3.16 21.50; H203 8.71 1.60 18.65; H204 8.61 3.05 19.63; H205 7.31 2.67 18.49; C206 9.08 -1.78 23.34; C207 7.63 -1.97 22.93; N208 7.22 -1.30 21.70; C209 5.79 -1.55 21.52; H210 9.25 -2.27 24.29; H211 9.32 -0.72 23.44; H212 9.77 -2.21 22.61; H213 6.98 -1.64 23.75; H214 7.43 -3.06 22.82; H215 5.23 -1.28 22.43; H216 5.59 -2.62 21.32; H217 5.37 -0.97 20.70", "saddle 2": "Al115 7.23 -1.20 13.89; Al121 8.22 1.68 14.27; Al122 9.03 -3.14 14.33; O137 6.47 0.63 17.25; O141 8.57 -1.55 15.11; Al151 9.87 -0.59 15.77; Al154 5.10 1.32 16.43; H158 6.45 -1.75 19.39; H161 6.97 -0.16 17.02; Cl163 3.79 1.56 18.11; Hf169 6.26 1.06 20.07; C170 5.93 -3.37 21.31; C171 5.65 -1.87 21.26; N172 5.69 -1.28 19.89; C173 4.45 -1.63 19.16; H174 5.22 -3.94 20.71; H175 6.93 -3.59 20.95; H176 5.86 -3.72 22.34; H177 6.38 -1.34 21.88; H178 4.67 -1.64 21.67; H179 4.57 -1.35 18.11; H180 4.23 -2.70 19.20; H181 3.62 -1.07 19.57; C182 10.38 2.05 20.12; C183 9.09 2.04 20.93; N184 8.19 0.92 20.64; C185 8.79 -0.35 21.01; H186 10.17 2.06 19.05; H187 11.03 1.20 20.33; H188 10.94 2.96 20.35; H189 9.35 2.02 22.00; H190 8.54 2.96 20.75; H191 9.77 -0.49 20.55; H192 8.18 -1.20 20.69; H193 8.92 -0.43 22.10; C194 6.20 5.24 20.94; C195 5.37 4.03 20.52; N196 6.13 3.05 19.75; C197 6.56 3.52 18.46; H198 6.56 5.82 20.09; H199 7.06 4.93 21.54; H200 5.59 5.92 21.55; H201 5.00 3.54 21.41; H202 4.50 4.37 19.94; H203 7.29 2.83 18.02; H204 7.05 4.50 18.51; H205 5.72 3.64 17.75; C206 6.95 1.63 23.55; C207 5.51 1.26 23.22; N208 5.24 1.10 21.81; C209 3.80 1.03 21.60; H210 7.06 1.78 24.62; H211 7.23 2.56 23.04; H212 7.64 0.85 23.24; H213 4.85 2.05 23.62; H214 5.23 0.34 23.76; H215 3.30 1.94 21.94; H216 3.36 0.18 22.14; H217 3.55 0.90 20.54", "the path's end": "Al115 7.23 -1.21 13.89; Al121 8.22 1.68 14.25; Al122 9.03 -3.14 14.32; O137 6.35 0.74 17.54; O141 8.58 -1.55 15.09; Al151 9.86 -0.58 15.76; Al154 5.07 1.36 16.50; H158 6.43 -1.79 19.34; H161 7.26 0.49 17.35; Cl163 3.65 1.55 18.10; Hf169 6.09 1.01 20.00; C170 5.94 -3.44 21.25; C171 5.59 -1.96 21.20; N172 5.65 -1.36 19.83; C173 4.44 -1.74 19.06; H174 5.28 -4.04 20.62; H175 6.97 -3.62 20.92; H176 5.84 -3.80 22.27; H177 6.27 -1.40 21.84; H178 4.59 -1.78 21.57; H179 4.58 -1.45 18.02; H180 4.24 -2.81 19.09; H181 3.58 -1.20 19.46; C182 10.18 2.11 20.22; C183 8.87 2.03 20.99; N184 8.01 0.90 20.63; C185 8.64 -0.36 21.00; H186 10.00 2.15 19.14; H187 10.84 1.26 20.42; H188 10.71 3.02 20.50; H189 9.09 1.97 22.07; H190 8.30 2.94 20.83; H191 9.64 -0.45 20.58; H192 8.08 -1.23 20.62; H193 8.73 -0.46 22.09; C194 5.67 5.14 21.10; C195 5.01 3.92 20.46; N196 5.95 3.02 19.79; C197 6.59 3.61 18.63; H198 6.14 5.79 20.36; H199 6.44 4.83 21.81; H200 4.93 5.73 21.63; H201 4.52 3.34 21.24; H202 4.23 4.25 19.76; H203 7.43 2.99 18.31; H204 7.00 4.60 18.84; H205 5.90 3.72 17.78; C206 6.58 1.56 23.45; C207 5.17 1.17 23.09; N208 4.92 0.97 21.67; C209 3.49 0.78 21.48; H210 6.66 1.74 24.52; H211 6.88 2.47 22.92; H212 7.30 0.78 23.19; H213 4.48 1.96 23.45; H214 4.88 0.26 23.65; H215 2.92 1.66 21.81; H216 3.12 -0.08 22.06; H217 3.24 0.60 20.44"}, "notes_on_the_results": {"doubts": ["By the path's start, O143–H161 parted too. The equation doesn't show that, and the energies include it.", "This path's product lies 1.4 eV above the lowest that was found in r²SCAN+rVV10, so the rise to it is this path's alone, and the step's may be far lower.", "The barrier counts from intermediate 1, in which a bond has already changed, and which lies 1.78 eV below the whole adsorbed gas."]}, "run_times": ["search for the step's paths with the learned potential PET-MAD and D3(BJ) (217 atoms): 31,656 s on 16 vCPUs (AMD EPYC).", "first guesses at the step's saddles with the learned potential PET-MAD and D3(BJ) (217 atoms): 2,092 s on 16 vCPUs (AMD EPYC).", "searches for saddles and their ends with a learned potential, and not DFT, 2 runs (217 atoms): 93 to 1,113 s each on one shared H100.", "relaxations with a learned potential, and not DFT, 2 runs (204 to 217 atoms): 101 to 108 s each on one shared H100.", "checks of the proposed structures with the learned potential PET-MAD and D3(BJ), 2 runs (217 atoms): 83 to 158 s each on 8 vCPUs (AMD EPYC).", "r²SCAN+rVV10 relaxation in our DFT code, with the learned potential PET-MAD choosing the steps, 10 runs (168 to 217 atoms): 70 to 544 s each on 16 vCPUs (AMD EPYC, Intel Xeon).", "r²SCAN+rVV10 single point in our DFT code, with a search for lower electronic states, 16 runs (168 to 217 atoms): 114 to 343 s each on 16 vCPUs (AMD EPYC, AMD EPYC 9755, Intel Xeon).", "r²SCAN+rVV10 relaxation of a molecule in our DFT code, with the learned potential PET-MAD choosing the steps (49 atoms): 60 s on 16 vCPUs (AMD EPYC).", "r²SCAN+rVV10 single point of a molecule in our DFT code, with a search for lower electronic states (49 atoms): 68 s on 16 vCPUs (AMD EPYC).", "r²SCAN+rVV10 search for saddles and their ends in our DFT code, with the learned potential PET-MAD choosing the steps (217 atoms): 2,829 s on 16 vCPUs (Intel Xeon).", "search for the lowest product with the learned potential PET-MAD and D3(BJ) (217 atoms): 1,475 s on 16 vCPUs (AMD EPYC).", "relaxations with the learned potential PET-MAD and D3(BJ) (204 atoms): 426 s on 16 vCPUs (AMD EPYC).", "r²SCAN+rVV10 relaxation of a molecule in our DFT code, with the learned potential PET-MAD choosing the steps, 2 runs (13 atoms): 34 to 39 s each on 8 vCPUs (AMD EPYC, Intel Xeon).", "r²SCAN+rVV10 single point of a molecule in our DFT code, with a search for lower electronic states, 2 runs (13 atoms): 31 to 96 s each on 8 vCPUs (AMD EPYC, Intel Xeon).", "rev-vdW-DF2 single point in our DFT code, with a search for lower electronic states, 2 runs (168 to 204 atoms): 122 to 137 s each on 16 vCPUs (Intel Xeon).", "RPBE single point in our DFT code, with a search for lower electronic states, 2 runs (168 to 204 atoms): 37 to 71 s each on 16 vCPUs (AMD EPYC, Intel Xeon).", "HSE06-D3(BJ) single point in our DFT code, with a search for lower electronic states, 2 runs (168 to 204 atoms): 19 to 22 s each on one H100.", "ωB97M-V single point in our DFT code, with a search for lower electronic states, 2 runs (168 to 204 atoms): 34 to 44 s each on one H100.", "rev-vdW-DF2 single point of a molecule in our DFT code, with a search for lower electronic states (49 atoms): 34 s on 16 vCPUs (AMD EPYC).", "RPBE single point of a molecule in our DFT code, with a search for lower electronic states (49 atoms): 22 s on 16 vCPUs (AMD EPYC).", "HSE06-D3(BJ) single point of a molecule in our DFT code, with a search for lower electronic states (49 atoms): 12 s on one H200.", "ωB97M-V single point of a molecule in our DFT code, with a search for lower electronic states (49 atoms): 25 s on one H200.", "rev-vdW-DF2 single point of a molecule in our DFT code, with a search for lower electronic states (13 atoms): 39 s on 8 vCPUs (AMD EPYC).", "RPBE single point of a molecule in our DFT code, with a search for lower electronic states (13 atoms): 20 s on 8 vCPUs (AMD EPYC).", "HSE06-D3(BJ) single point of a molecule in our DFT code, with a search for lower electronic states (13 atoms): 33 s on 8 vCPUs (AMD EPYC).", "ωB97M-V single point of a molecule in our DFT code, with a search for lower electronic states (13 atoms): 85 s on 8 vCPUs (AMD EPYC).", "rev-vdW-DF2 single points on 6 structures in our DFT code, with a search for lower electronic states (217 atoms): 412 s on 16 vCPUs (AMD EPYC).", "RPBE single points on 6 structures in our DFT code, with a search for lower electronic states (217 atoms): 726 s on 16 vCPUs (Intel Xeon).", "HSE06-D3(BJ) single points on 6 structures in our DFT code, with a search for lower electronic states (217 atoms): 118 s on one H100.", "ωB97M-V single points on 6 structures in our DFT code, with a search for lower electronic states (217 atoms): 343 s on one H100.", "r²SCAN+rVV10 force constants by finite differences in our DFT code, 8 runs (49 to 217 atoms): 695 to 3,294 s each on 16 vCPUs (AMD EPYC, Intel Xeon).", "r²SCAN+rVV10 force constants by finite differences in our DFT code (13 atoms): 264 s on 8 vCPUs (AMD EPYC)."]}